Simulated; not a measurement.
{"formula": "Sc5NbZn4", "space_group": "P4/mmm", "property": "relaxed structure and formation energy", "method": {"name": "r²SCAN", "program": "dft", "known_error": "On alloys and other crystals with few anions or none in our tests, it missed measured formation enthalpies by 0.05 eV per atom and volumes by 1.5% on average. Its competing phases and elements may have used any of our builds. Put on one zero, their energies agreed within 0.13 meV per atom in nine of ten, but about one magnetic run in fifty ended in another state."}, "notes": ["A learned potential took the relaxation's first steps, and DFT finished it. No distortion of lower symmetry was looked for, except any that an order of spins or orbitals brings, so the crystal may be unstable against one.", "The hull is built from a list of measured and predicted phases of these elements, in the same method. Most of those were relaxed by a learned potential and then loosely by DFT, which in a few left the potential's cell as it was.", "In our tests the cohesive energies of 22 transition metals missed by 0.4 eV per atom on average, and a compound carries its elements' errors in proportion.", "The states at the Fermi level are averaged over about 0.1 eV.", "A label such as Sc1 counts that element's sites, in the structure's order.", "The formation energy is relative to hcp Sc (ferromagnetic in r²SCAN, unlike the real metal; the moments lower that metal by about 40 meV per Sc atom), bcc Nb and hcp Zn.", "Our list of phases has no other structure of this formula, so none was compared."], "values": {"formation_energy_eV_per_atom": -0.272, "energy_above_hull_meV_per_atom": 61, "cohesive_energy_eV_per_atom": 3.52, "band_gap_eV": 0.0, "states_at_fermi_level_per_eV_per_atom": 0.81, "unenhanced_sommerfeld_coefficient_mJ_per_K2_per_mol_of_atoms": 1.9, "density_g_per_cm3": 5.09, "volume_Å3_per_atom": 18.89, "magnetic_order": "none", "dimensions_of_bonding": 3, "is_polar": false, "nearest_neighbours_Å": {"Sc–Zn": 2.87, "Sc–Nb": 3.06}, "neighbours": {"Sc1": "8 Zn at 2.87 Å and 6 Sc (4 at 3.25 and 2 at 3.42 Å)", "Sc2": "8 Zn (4 at 2.87 and 4 at 2.88 Å) and 6 Sc (4 at 3.25, 1 at 3.42 and 1 at 3.48 Å)", "Sc3": "4 Zn at 2.89 Å, 4 Nb at 3.06 Å and 5 Sc (4 at 3.25 and 1 at 3.48 Å)", "Nb": "8 Sc at 3.06 Å and 4 Nb at 3.25 Å [cuboctahedron]", "Zn1": "8 Sc at 2.87 Å and 4 Zn at 3.25 Å", "Zn2": "8 Sc (4 at 2.88 and 4 at 2.89 Å) and 4 Zn at 3.25 Å"}, "shortest_distances_of_other_pairs_Å": {"Nb–Zn": 3.78}, "lowest_mixture_of_other_formulas": [{"formula": "ScZn", "space_group": "Pm-3m", "share_of_atoms": 0.6, "formation_energy_eV_per_atom": -0.407, "structure_is_from": "the Materials Project"}, {"formula": "Sc2Zn", "space_group": "Pnma", "share_of_atoms": 0.3, "formation_energy_eV_per_atom": -0.295, "structure_is_from": "OQMD"}, {"formula": "Nb", "share_of_atoms": 0.1}], "energy_above_that_mixture_meV_per_atom": 61}, "structure": {"cell": {"a": 3.253, "c": 17.847}, "sites": [["Sc", "1a", 0, 0, 0], ["Sc", "2g", 0, 0, 0.1916], ["Sc", "2g", 0, 0, 0.3866], ["Nb", "1d", 0.5, 0.5, 0.5], ["Zn", "2h", 0.5, 0.5, 0.0957], ["Zn", "2h", 0.5, 0.5, 0.2885]], "relaxed_in": "r²SCAN", "before_relaxation": {"source": "a calculated one from the Alexandria database", "space_group": "P4/mmm", "cell": {"a": 3.256, "c": 18.068}, "sites": [["Sc", "1a", 0, 0, 0], ["Sc", "2g", 0, 0, 0.1915], ["Sc", "2g", 0, 0, 0.389], ["Nb", "1d", 0.5, 0.5, 0.5], ["Zn", "2h", 0.5, 0.5, 0.0958], ["Zn", "2h", 0.5, 0.5, 0.2887]]}}, "notes_on_the_results": {"notes": ["No lower state came from starting with parallel or opposed spins."]}, "run_times": {"relaxation_and_ground_state": ["The learned potential PET-MAD, first guess at the structure, which DFT may not use (10 atoms): 8 s on 4 vCPUs (AMD EPYC).", "r²SCAN single point, 7 runs (10 atoms): from 11 s (288 k-points, light settings) to 22 s (288 k-points, spin-polarised, light settings) on 4 vCPUs (AMD EPYC), summing to 2.1 min.", "r²SCAN single point, 4 runs (20 atoms, 144 k-points, spin-polarised, light settings): 11 to 22 s each on 16 vCPUs (AMD EPYC), summing to 58 s.", "r²SCAN relaxation (10 atoms, 256 k-points, 5 steps): 11 s on 16 vCPUs (AMD EPYC).", "r²SCAN single point with band energies (10 atoms, 288 k-points, bands at 141 k-points): 11 s on 16 vCPUs (AMD EPYC).", "Together these used 30 vCPU-minutes."]}}